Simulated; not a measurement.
{"material": "amorphous Ba₀.₉Ga₀.₁O₁.₀₅ on 4H-SiC", "family": "amorphous insulators on GaN and silicon carbide", "design": {"channel": "4H-SiC", "host": "Ba", "guest": "Ga", "share": 0.1, "nitrogen": 0}, "what": "one periodic stack of amorphous Ba₀.₉Ga₀.₁O₁.₀₅ and 4H-SiC(0001), with two interfaces", "formula": "Ba37Ga4C120H24O55Si120", "method": "Quenched from the melt with the learned potential PET-MAD, and partly relaxed in r²SCAN with the channel's inner planes held. The barriers use this stack's line-up, HSE06 edges for the channel, and dielectric-dependent PBE0 edges for the vibrating glass. The channel is two mirrored halves, whose backs are capped with hydrogen and face each other across a gap.", "check_against_measurements": {"summary": "Barriers for holes were compared with 18 photoemission values from three groups, mostly of simple oxides on GaN. A change of insulator within one group's values was 0.63 eV off, against 1.03 eV for predicting no change, but among the metal oxides alone it was hardly better than predicting no change. Barriers for electrons failed the same check (1.6 eV off, no better than no change), and oxynitrides, the interface's own dipole and the other properties are unchecked.", "properties": {"barrier for holes": {"bar": "missed, with an error in a change of 0.63 eV, where 0.5 was allowed and predicting no change gives 1.03", "least_change_taken_as_resolved": "0.65 eV"}}, "failed": {"barrier for electrons": "an error in a change of 1.63 eV, against a bar of 0.50 and 1.60 for predicting no change"}}, "known_limit": "Against 12 measured cases on GaN and SiC, ten of this method's conduction edges were within about 0.8 eV, as often high as low. MgO's was about 3 eV too low, and that of an oxide of Al and Ti 1.5 eV too high. So a change in the barrier for electrons between insulators was no better than predicting none.", "caveats": ["By our own rule, a cell is partly crystallised if its cations' strongest Bragg peak is over half a perfect crystal's. Glassy ones have 0.15 to 0.4 of it, and some lie between.", "The hybrid's gaps of these glasses can miss those of real films by about 2 eV either way. Silica's is 9.9 eV against a measured 8.9 (Afanas'ev and Stesmans, 2000), and MgO's barriers on GaN are 2.3 eV for holes and 0.1 for electrons, against a measured 1.2 and 2.8 (Supardan and colleagues, 2019)."], "quench_ps": 13.8, "partly_crystallised": false, "strongest_bragg_peak_of_the_cations": 0.328, "barriers_ev": {"electrons": -0.45, "holes": 1.253}, "r2scan_gap_at_one_k_point_ev": 1.531, "largest_force_left_ev_angstrom": 0.209, "structure_from_learned_potential": {"lattice_angstrom": [[9.228, 5.328, 0.0], [-9.228, 5.328, 0.0], [0.0, 0.0, 50.293]], "sites_fractional": [["Si", 0.0003, 0.5005, 0.5352], ["Si", 0.1664, 0.8351, 0.5459], ["Si", 0.9959, 0.0007, 0.5463], ["Si", 0.1684, 0.3367, 0.5466], ["Si", 0.3324, 0.6672, 0.5467], ["Si", 0.3313, 0.168, 0.5482], ["Si", 0.5036, 0.5042, 0.5484], ["Si", 0.6632, 0.8402, 0.5461], ["Si", 0.498, 0.0034, 0.5433], ["Si", 0.667, 0.3357, 0.5449], ["Si", 0.8371, 0.6718, 0.5467], ["Si", 0.8322, 0.169, 0.542], ["C", 0.1675, 0.6685, 0.5322], ["C", 0.3305, 0.002, 0.5328], ["C", 0.1655, 0.1684, 0.5339], ["C", 0.3357, 0.5024, 0.5339], ["C", 0.4954, 0.8339, 0.5325], ["C", 0.4999, 0.3356, 0.5341], ["C", 0.6686, 0.6711, 0.5343], ["C", 0.8317, 0.0018, 0.532], ["C", 0.6658, 0.1702, 0.5311], ["C", 0.8327, 0.5025, 0.5323], ["C", 0.0007, 0.8356, 0.533], ["C", 0.0022, 0.3341, 0.5312], ["Si", 0.1683, 0.6683, 0.4941], ["Si", 0.3322, 0.0009, 0.4953], ["Si", 0.1671, 0.167, 0.4959], ["Si", 0.3348, 0.5004, 0.4959], ["Si", 0.4992, 0.8328, 0.4951], ["Si", 0.4989, 0.3333, 0.4959], ["Si", 0.6668, 0.6677, 0.496], ["Si", 0.8328, 0.9993, 0.4948], ["Si", 0.6656, 0.1668, 0.4942], ["Si", 0.8318, 0.5006, 0.494], ["Si", 0.0, 0.8344, 0.4955], ["Si", 0.0011, 0.3325, 0.4935], ["C", 0.1667, 0.5, 0.4824], ["C", 0.3333, 0.8333, 0.4824], ["C", 0.1667, 1.0, 0.4824], ["C", 0.3333, 0.3333, 0.4824], ["C", 0.5, 0.6667, 0.4824], ["C", 0.5, 0.1667, 0.4824], ["C", 0.6667, 0.5, 0.4824], ["C", 0.8333, 0.8333, 0.4824], ["C", 0.6667, 1.0, 0.4824], ["C", 0.8333, 0.3333, 0.4824], ["C", 0.0, 0.6667, 0.4824], ["C", 0.0, 0.1667, 0.4824], ["Si", 0.1667, 0.5, 0.4448], ["Si", 0.3333, 0.8333, 0.4448], ["Si", 0.1667, 1.0, 0.4448], ["Si", 0.3333, 0.3333, 0.4448], ["Si", 0.5, 0.6667, 0.4448], ["Si", 0.5, 0.1667, 0.4448], ["Si", 0.6667, 0.5, 0.4448], ["Si", 0.8333, 0.8333, 0.4448], ["Si", 0.6667, 1.0, 0.4448], ["Si", 0.8333, 0.3333, 0.4448], ["Si", 0.0, 0.6667, 0.4448], ["Si", 0.0, 0.1667, 0.4448], ["C", 0.1667, 0.6667, 0.4322], ["C", 0.3333, 0.0, 0.4322], ["C", 0.1667, 0.1667, 0.4322], ["C", 0.3333, 0.5, 0.4322], ["C", 0.5, 0.8333, 0.4322], ["C", 0.5, 0.3333, 0.4322], ["C", 0.6667, 0.6667, 0.4322], ["C", 0.8333, 0.0, 0.4322], ["C", 0.6667, 0.1667, 0.4322], ["C", 0.8333, 0.5, 0.4322], ["C", 0.0, 0.8333, 0.4322], ["C", 0.0, 0.3333, 0.4322], ["Si", 0.1667, 0.6667, 0.3947], ["Si", 0.3333, 0.0, 0.3947], ["Si", 0.1667, 0.1667, 0.3947], ["Si", 0.3333, 0.5, 0.3947], ["Si", 0.5, 0.8333, 0.3947], ["Si", 0.5, 0.3333, 0.3947], ["Si", 0.6667, 0.6667, 0.3947], ["Si", 0.8333, 0.0, 0.3947], ["Si", 0.6667, 0.1667, 0.3947], ["Si", 0.8333, 0.5, 0.3947], ["Si", 0.0, 0.8333, 0.3947], ["Si", 0.0, 0.3333, 0.3947], ["C", 1.0, 0.5, 0.3823], ["C", 0.1667, 0.8333, 0.3823], ["C", 0.0, 0.0, 0.3823], ["C", 0.1667, 0.3333, 0.3823], ["C", 0.3333, 0.6667, 0.3823], ["C", 0.3333, 0.1667, 0.3823], ["C", 0.5, 0.5, 0.3823], ["C", 0.6667, 0.8333, 0.3823], ["C", 0.5, 1.0, 0.3823], ["C", 0.6667, 0.3333, 0.3823], ["C", 0.8333, 0.6667, 0.3823], ["C", 0.8333, 0.1667, 0.3823], ["Si", 1.0, 0.5, 0.3446], ["Si", 0.1667, 0.8333, 0.3446], ["Si", 0.0, 0.0, 0.3446], ["Si", 0.1667, 0.3333, 0.3446], ["Si", 0.3333, 0.6667, 0.3446], ["Si", 0.3333, 0.1667, 0.3446], ["Si", 0.5, 0.5, 0.3446], ["Si", 0.6667, 0.8333, 0.3446], ["Si", 0.5, 1.0, 0.3446], ["Si", 0.6667, 0.3333, 0.3446], ["Si", 0.8333, 0.6667, 0.3446], ["Si", 0.8333, 0.1667, 0.3446], ["C", 0.1667, 0.6667, 0.3321], ["C", 0.3333, 0.0, 0.3321], ["C", 0.1667, 0.1667, 0.3321], ["C", 0.3333, 0.5, 0.3321], ["C", 0.5, 0.8333, 0.3321], ["C", 0.5, 0.3333, 0.3321], ["C", 0.6667, 0.6667, 0.3321], ["C", 0.8333, 0.0, 0.3321], ["C", 0.6667, 0.1667, 0.3321], ["C", 0.8333, 0.5, 0.3321], ["C", 0.0, 0.8333, 0.3321], ["C", 0.0, 0.3333, 0.3321], ["H", 0.1667, 0.6667, 0.3108], ["H", 0.3333, 0.0, 0.3108], ["H", 0.1667, 0.1667, 0.3108], ["H", 0.3333, 0.5, 0.3108], ["H", 0.5, 0.8333, 0.3108], ["H", 0.5, 0.3333, 0.3108], ["H", 0.6667, 0.6667, 0.3108], ["H", 0.8333, 0.0, 0.3108], ["H", 0.6667, 0.1667, 0.3108], ["H", 0.8333, 0.5, 0.3108], ["H", 0.0, 0.8333, 0.3108], ["H", 0.0, 0.3333, 0.3108], ["Si", 0.9984, 0.5044, 0.9971], ["Si", 0.172, 0.8374, 0.9976], ["Si", 0.9955, 0.0078, 0.9995], ["Si", 0.1678, 0.3342, 0.9988], ["Si", 0.3346, 0.663, 0.9984], ["Si", 0.3319, 0.1679, 0.9972], ["Si", 0.5039, 0.5017, 0.998], ["Si", 0.6635, 0.8319, 0.0097], ["Si", 0.5078, 0.9989, 0.9986], ["Si", 0.6682, 0.3352, 0.9981], ["Si", 0.8402, 0.679, 0.9974], ["Si", 0.832, 0.1702, 0.0093], ["C", 0.1676, 0.6669, 0.011], ["C", 0.3398, 0.0031, 0.0107], ["C", 0.1659, 0.168, 0.0119], ["C", 0.3354, 0.4991, 0.0119], ["C", 0.4969, 0.8314, 0.0135], ["C", 0.5008, 0.3339, 0.0111], ["C", 0.67, 0.6683, 0.0126], ["C", 0.8299, 0.0011, 0.0148], ["C", 0.6652, 0.1689, 0.0133], ["C", 0.8336, 0.5057, 0.0108], ["C", 0.0043, 0.8418, 0.0113], ["C", 0.0006, 0.3367, 0.0121], ["Si", 0.1663, 0.6666, 0.0489], ["Si", 0.3341, 0.0007, 0.0488], ["Si", 0.1678, 0.1669, 0.0494], ["Si", 0.3336, 0.4991, 0.0494], ["Si", 0.4975, 0.8325, 0.0511], ["Si", 0.4995, 0.3332, 0.049], ["Si", 0.667, 0.6652, 0.0507], ["Si", 0.8338, 0.0, 0.0524], ["Si", 0.665, 0.1675, 0.051], ["Si", 0.8339, 0.502, 0.0489], ["Si", 0.0019, 0.8348, 0.0491], ["Si", 0.0013, 0.3356, 0.0506], ["C", 0.1667, 0.5, 0.0625], ["C", 0.3333, 0.8333, 0.0625], ["C", 0.1667, 1.0, 0.0625], ["C", 0.3333, 0.3333, 0.0625], ["C", 0.5, 0.6667, 0.0625], ["C", 0.5, 0.1667, 0.0625], ["C", 0.6667, 0.5, 0.0625], ["C", 0.8333, 0.8333, 0.0625], ["C", 0.6667, 1.0, 0.0625], ["C", 0.8333, 0.3333, 0.0625], ["C", 0.0, 0.6667, 0.0625], ["C", 0.0, 0.1667, 0.0625], ["Si", 0.1667, 0.5, 0.1001], ["Si", 0.3333, 0.8333, 0.1001], ["Si", 0.1667, 1.0, 0.1001], ["Si", 0.3333, 0.3333, 0.1001], ["Si", 0.5, 0.6667, 0.1001], ["Si", 0.5, 0.1667, 0.1001], ["Si", 0.6667, 0.5, 0.1001], ["Si", 0.8333, 0.8333, 0.1001], ["Si", 0.6667, 1.0, 0.1001], ["Si", 0.8333, 0.3333, 0.1001], ["Si", 0.0, 0.6667, 0.1001], ["Si", 0.0, 0.1667, 0.1001], ["C", 0.1667, 0.6667, 0.1127], ["C", 0.3333, 0.0, 0.1127], ["C", 0.1667, 0.1667, 0.1127], ["C", 0.3333, 0.5, 0.1127], ["C", 0.5, 0.8333, 0.1127], ["C", 0.5, 0.3333, 0.1127], ["C", 0.6667, 0.6667, 0.1127], ["C", 0.8333, 0.0, 0.1127], ["C", 0.6667, 0.1667, 0.1127], ["C", 0.8333, 0.5, 0.1127], ["C", 0.0, 0.8333, 0.1127], ["C", 0.0, 0.3333, 0.1127], ["Si", 0.1667, 0.6667, 0.1502], ["Si", 0.3333, 0.0, 0.1502], ["Si", 0.1667, 0.1667, 0.1502], ["Si", 0.3333, 0.5, 0.1502], ["Si", 0.5, 0.8333, 0.1502], ["Si", 0.5, 0.3333, 0.1502], ["Si", 0.6667, 0.6667, 0.1502], ["Si", 0.8333, 0.0, 0.1502], ["Si", 0.6667, 0.1667, 0.1502], ["Si", 0.8333, 0.5, 0.1502], ["Si", 0.0, 0.8333, 0.1502], ["Si", 0.0, 0.3333, 0.1502], ["C", 1.0, 0.5, 0.1626], ["C", 0.1667, 0.8333, 0.1626], ["C", 0.0, 0.0, 0.1626], ["C", 0.1667, 0.3333, 0.1626], ["C", 0.3333, 0.6667, 0.1626], ["C", 0.3333, 0.1667, 0.1626], ["C", 0.5, 0.5, 0.1626], ["C", 0.6667, 0.8333, 0.1626], ["C", 0.5, 1.0, 0.1626], ["C", 0.6667, 0.3333, 0.1626], ["C", 0.8333, 0.6667, 0.1626], ["C", 0.8333, 0.1667, 0.1626], ["Si", 1.0, 0.5, 0.2003], ["Si", 0.1667, 0.8333, 0.2003], ["Si", 0.0, 0.0, 0.2003], ["Si", 0.1667, 0.3333, 0.2003], ["Si", 0.3333, 0.6667, 0.2003], ["Si", 0.3333, 0.1667, 0.2003], ["Si", 0.5, 0.5, 0.2003], ["Si", 0.6667, 0.8333, 0.2003], ["Si", 0.5, 1.0, 0.2003], ["Si", 0.6667, 0.3333, 0.2003], ["Si", 0.8333, 0.6667, 0.2003], ["Si", 0.8333, 0.1667, 0.2003], ["C", 0.1667, 0.6667, 0.2128], ["C", 0.3333, 0.0, 0.2128], ["C", 0.1667, 0.1667, 0.2128], ["C", 0.3333, 0.5, 0.2128], ["C", 0.5, 0.8333, 0.2128], ["C", 0.5, 0.3333, 0.2128], ["C", 0.6667, 0.6667, 0.2128], ["C", 0.8333, 0.0, 0.2128], ["C", 0.6667, 0.1667, 0.2128], ["C", 0.8333, 0.5, 0.2128], ["C", 0.0, 0.8333, 0.2128], ["C", 0.0, 0.3333, 0.2128], ["H", 0.1667, 0.6667, 0.2341], ["H", 0.3333, 0.0, 0.2341], ["H", 0.1667, 0.1667, 0.2341], ["H", 0.3333, 0.5, 0.2341], ["H", 0.5, 0.8333, 0.2341], ["H", 0.5, 0.3333, 0.2341], ["H", 0.6667, 0.6667, 0.2341], ["H", 0.8333, 0.0, 0.2341], ["H", 0.6667, 0.1667, 0.2341], ["H", 0.8333, 0.5, 0.2341], ["H", 0.0, 0.8333, 0.2341], ["H", 0.0, 0.3333, 0.2341], ["Ba", 0.513, 0.647, 0.6849], ["O", 0.8496, 0.6607, 0.5787], ["O", 0.1726, 0.9741, 0.8325], ["O", 0.7285, 0.1592, 0.7674], ["O", 0.3166, 0.667, 0.5787], ["Ba", 0.7697, 0.4961, 0.8076], ["Ba", 0.0538, 0.5138, 0.6793], ["O", 0.8408, 0.7041, 0.9658], ["O", 0.7509, 0.5683, 0.7026], ["O", 0.991, 0.4931, 0.9652], ["Ba", 0.1941, 0.6712, 0.9315], ["Ba", 0.9997, 0.7549, 0.8735], ["O", 0.9595, 0.7337, 0.7774], ["O", 0.6612, 0.8153, 0.784], ["O", 0.5058, 0.3551, 0.9022], ["O", 0.5098, 0.5078, 0.5808], ["O", 0.8019, 0.6712, 0.8401], ["Ba", 0.1945, 0.227, 0.6724], ["O", 0.9797, 0.9927, 0.5783], ["O", 0.7557, 0.8949, 0.7095], ["O", 0.1255, 0.37, 0.7194], ["O", 0.5719, 0.3413, 0.7617], ["Ba", 0.6227, 0.8024, 0.9429], ["Ba", 0.3264, 0.5028, 0.6144], ["Ba", 0.3394, 0.4096, 0.932], ["O", 0.6859, 0.3389, 0.5777], ["Ba", 0.6337, 0.0009, 0.8116], ["O", 0.0721, 0.1633, 0.7822], ["O", 0.4282, 0.3903, 0.8313], ["Ga", 0.6749, 0.1701, 0.5906], ["Ba", 0.5729, 0.5745, 0.8692], ["O", 0.1333, 0.9743, 0.71], ["Ba", 0.7283, 0.7553, 0.6101], ["O", 0.4186, 0.773, 0.8306], ["Ba", 0.4265, 0.5923, 0.7993], ["O", 0.152, 0.3334, 0.9672], ["O", 0.2268, 0.6086, 0.7657], ["O", 0.0431, 0.1676, 0.8976], ["Ba", 0.2812, 0.1647, 0.8706], ["Ba", 0.0675, 0.9535, 0.9356], ["Ba", 0.4771, 0.1193, 0.9329], ["O", 0.0972, 0.3703, 0.647], ["O", 0.4517, 0.5714, 0.7362], ["Ba", 0.3316, 0.9441, 0.6837], ["O", 0.5484, 0.9937, 0.9679], ["Ba", 0.3165, 0.1916, 0.7964], ["O", 0.9183, 0.9731, 0.6461], ["Ba", 0.1884, 0.7574, 0.8132], ["O", 0.8032, 0.0383, 0.8536], ["O", 0.1675, 0.8174, 0.5778], ["O", 0.5101, 0.0248, 0.5757], ["O", 0.5173, 0.0988, 0.7213], ["Ba", 0.5618, 0.8814, 0.7421], ["Ba", 0.5307, 0.3449, 0.7098], ["Ba", 0.7607, 0.5085, 0.9319], ["O", 0.1773, 0.8401, 0.9657], ["Ga", 0.2671, 0.5489, 0.7331], ["O", 0.718, 0.0368, 0.9099], ["O", 0.5283, 0.5199, 0.9665], ["Ba", 0.7324, 0.6627, 0.7485], ["Ba", 0.9184, 0.9168, 0.8132], ["O", 0.3293, 0.1645, 0.5804], ["Ga", 0.5636, 0.1641, 0.7574], ["O", 0.3208, 0.168, 0.9651], ["O", 0.6719, 0.3136, 0.9665], ["Ba", 0.5088, 0.3029, 0.6201], ["O", 0.2861, 0.6945, 0.7082], ["Ba", 0.928, 0.7994, 0.6797], ["Ba", 0.9072, 0.2315, 0.9436], ["O", 0.153, 0.3435, 0.5784], ["Ba", 0.1825, 0.8314, 0.7478], ["O", 0.6783, 0.1612, 0.6261], ["Ba", 0.9964, 0.3539, 0.7787], ["O", 0.0992, 0.7135, 0.6428], ["O", 0.4344, 0.4283, 0.6566], ["Ba", 0.003, 0.5661, 0.5998], ["Ba", 0.4033, 0.8671, 0.6144], ["O", 0.4359, 0.6705, 0.9052], ["O", 0.9522, 0.0252, 0.9693], ["Ba", 0.9987, 0.0948, 0.7354], ["Ba", 0.7378, 0.0336, 0.6669], ["O", 0.8414, 0.8379, 0.8995], ["O", 0.3222, 0.0998, 0.6491], ["Ga", 0.8516, 0.0128, 0.8886], ["O", 0.8353, 0.1907, 0.5741], ["O", 0.3596, 0.6704, 0.967], ["O", 0.6538, 0.8576, 0.5778], ["Ba", 0.134, 0.962, 0.6129], ["Ba", 0.9746, 0.3498, 0.8666], ["O", 0.9652, 0.5243, 0.8983], ["O", 0.4113, 0.0109, 0.7772], ["O", 0.9828, 0.472, 0.8227], ["O", 0.274, 0.9418, 0.8985], ["Ba", 0.4791, 0.8816, 0.8784], ["Ba", 0.9655, 0.1721, 0.6117], ["O", 0.5457, 0.8084, 0.6462]]}, "structure_after_r2scan": {"lattice_angstrom": [[9.228, 5.328, 0.0], [-9.228, 5.328, 0.0], [0.0, 0.0, 50.293]], "sites_fractional": [["Si", 0.9994, 0.4986, 0.5352], ["Si", 0.167, 0.8337, 0.5457], ["Si", 0.996, 0.9983, 0.5463], ["Si", 0.1664, 0.3338, 0.5465], ["Si", 0.3316, 0.6642, 0.5466], ["Si", 0.33, 0.1657, 0.5481], ["Si", 0.503, 0.5013, 0.5481], ["Si", 0.6633, 0.8386, 0.5465], ["Si", 0.4981, 0.0021, 0.5435], ["Si", 0.6667, 0.3332, 0.5449], ["Si", 0.8385, 0.6698, 0.5463], ["Si", 0.8327, 0.1676, 0.542], ["C", 0.1671, 0.6666, 0.5321], ["C", 0.331, 0.001, 0.5328], ["C", 0.1649, 0.1666, 0.5339], ["C", 0.3349, 0.4999, 0.5339], ["C", 0.4955, 0.8325, 0.5328], ["C", 0.4995, 0.3334, 0.5342], ["C", 0.6688, 0.6698, 0.5345], ["C", 0.8318, 0.0002, 0.5322], ["C", 0.666, 0.1682, 0.5312], ["C", 0.8319, 0.5004, 0.532], ["C", 0.0014, 0.8344, 0.5329], ["C", 0.0019, 0.333, 0.531], ["Si", 0.168, 0.6677, 0.494], ["Si", 0.3322, 0.0007, 0.4954], ["Si", 0.167, 0.1667, 0.496], ["Si", 0.3346, 0.4998, 0.4959], ["Si", 0.4992, 0.8324, 0.4953], ["Si", 0.4989, 0.3327, 0.496], ["Si", 0.6671, 0.6677, 0.4962], ["Si", 0.8326, 0.999, 0.495], ["Si", 0.6655, 0.1663, 0.4943], ["Si", 0.8318, 0.5002, 0.4939], ["Si", 0.0003, 0.8343, 0.4954], ["Si", 0.001, 0.3324, 0.4935], ["C", 0.1667, 0.5, 0.4824], ["C", 0.3333, 0.8333, 0.4824], ["C", 0.1667, 1.0, 0.4824], ["C", 0.3333, 0.3333, 0.4824], ["C", 0.5, 0.6667, 0.4824], ["C", 0.5, 0.1667, 0.4824], ["C", 0.6667, 0.5, 0.4824], ["C", 0.8333, 0.8333, 0.4824], ["C", 0.6667, 1.0, 0.4824], ["C", 0.8333, 0.3333, 0.4824], ["C", 0.0, 0.6667, 0.4824], ["C", 0.0, 0.1667, 0.4824], ["Si", 0.1667, 0.5, 0.4448], ["Si", 0.3333, 0.8333, 0.4448], ["Si", 0.1667, 1.0, 0.4448], ["Si", 0.3333, 0.3333, 0.4448], ["Si", 0.5, 0.6667, 0.4448], ["Si", 0.5, 0.1667, 0.4448], ["Si", 0.6667, 0.5, 0.4448], ["Si", 0.8333, 0.8333, 0.4448], ["Si", 0.6667, 1.0, 0.4448], ["Si", 0.8333, 0.3333, 0.4448], ["Si", 0.0, 0.6667, 0.4448], ["Si", 0.0, 0.1667, 0.4448], ["C", 0.1667, 0.6667, 0.4322], ["C", 0.3333, 0.0, 0.4322], ["C", 0.1667, 0.1667, 0.4322], ["C", 0.3333, 0.5, 0.4322], ["C", 0.5, 0.8333, 0.4322], ["C", 0.5, 0.3333, 0.4322], ["C", 0.6667, 0.6667, 0.4322], ["C", 0.8333, 0.0, 0.4322], ["C", 0.6667, 0.1667, 0.4322], ["C", 0.8333, 0.5, 0.4322], ["C", 0.0, 0.8333, 0.4322], ["C", 0.0, 0.3333, 0.4322], ["Si", 0.1667, 0.6667, 0.3947], ["Si", 0.3333, 0.0, 0.3947], ["Si", 0.1667, 0.1667, 0.3947], ["Si", 0.3333, 0.5, 0.3947], ["Si", 0.5, 0.8333, 0.3947], ["Si", 0.5, 0.3333, 0.3947], ["Si", 0.6667, 0.6667, 0.3947], ["Si", 0.8333, 0.0, 0.3947], ["Si", 0.6667, 0.1667, 0.3947], ["Si", 0.8333, 0.5, 0.3947], ["Si", 0.0, 0.8333, 0.3947], ["Si", 0.0, 0.3333, 0.3947], ["C", 1.0, 0.5, 0.3823], ["C", 0.1667, 0.8333, 0.3823], ["C", 0.0, 0.0, 0.3823], ["C", 0.1667, 0.3333, 0.3823], ["C", 0.3333, 0.6667, 0.3823], ["C", 0.3333, 0.1667, 0.3823], ["C", 0.5, 0.5, 0.3823], ["C", 0.6667, 0.8333, 0.3823], ["C", 0.5, 1.0, 0.3823], ["C", 0.6667, 0.3333, 0.3823], ["C", 0.8333, 0.6667, 0.3823], ["C", 0.8333, 0.1667, 0.3823], ["Si", 1.0, 0.5, 0.3446], ["Si", 0.1667, 0.8333, 0.3446], ["Si", 0.0, 0.0, 0.3446], ["Si", 0.1667, 0.3333, 0.3446], ["Si", 0.3333, 0.6667, 0.3446], ["Si", 0.3333, 0.1667, 0.3446], ["Si", 0.5, 0.5, 0.3446], ["Si", 0.6667, 0.8333, 0.3446], ["Si", 0.5, 1.0, 0.3446], ["Si", 0.6667, 0.3333, 0.3446], ["Si", 0.8333, 0.6667, 0.3446], ["Si", 0.8333, 0.1667, 0.3446], ["C", 0.1667, 0.6667, 0.3321], ["C", 0.3333, 0.0, 0.3321], ["C", 0.1667, 0.1667, 0.3321], ["C", 0.3333, 0.5, 0.3321], ["C", 0.5, 0.8333, 0.3321], ["C", 0.5, 0.3333, 0.3321], ["C", 0.6667, 0.6667, 0.3321], ["C", 0.8333, 0.0, 0.3321], ["C", 0.6667, 0.1667, 0.3321], ["C", 0.8333, 0.5, 0.3321], ["C", 0.0, 0.8333, 0.3321], ["C", 0.0, 0.3333, 0.3321], ["H", 0.1667, 0.6667, 0.3108], ["H", 0.3333, 0.0, 0.3108], ["H", 0.1667, 0.1667, 0.3108], ["H", 0.3333, 0.5, 0.3108], ["H", 0.5, 0.8333, 0.3108], ["H", 0.5, 0.3333, 0.3108], ["H", 0.6667, 0.6667, 0.3108], ["H", 0.8333, 0.0, 0.3108], ["H", 0.6667, 0.1667, 0.3108], ["H", 0.8333, 0.5, 0.3108], ["H", 0.0, 0.8333, 0.3108], ["H", 0.0, 0.3333, 0.3108], ["Si", 0.9961, 0.5016, 0.9977], ["Si", 0.1729, 0.8351, 0.9973], ["Si", 0.9958, 0.0051, 0.9992], ["Si", 0.1659, 0.3329, 0.9982], ["Si", 0.3351, 0.6627, 0.9988], ["Si", 0.3306, 0.1656, 0.9973], ["Si", 0.501, 0.498, 0.998], ["Si", 0.6635, 0.8314, 0.0092], ["Si", 0.5115, 0.9981, 0.9988], ["Si", 0.6656, 0.3316, 0.9984], ["Si", 0.8385, 0.6745, 0.9974], ["Si", 0.8317, 0.1684, 0.0095], ["C", 0.1669, 0.6652, 0.011], ["C", 0.3404, 0.0015, 0.0104], ["C", 0.165, 0.1669, 0.0117], ["C", 0.3338, 0.4971, 0.0117], ["C", 0.497, 0.8301, 0.0139], ["C", 0.4992, 0.3317, 0.0112], ["C", 0.6684, 0.6666, 0.0121], ["C", 0.8306, 0.9997, 0.0147], ["C", 0.6659, 0.168, 0.0137], ["C", 0.8313, 0.5027, 0.011], ["C", 0.0042, 0.839, 0.0108], ["C", 0.0, 0.3352, 0.0122], ["Si", 0.1661, 0.6663, 0.0488], ["Si", 0.3346, 0.0004, 0.0486], ["Si", 0.1677, 0.1666, 0.0492], ["Si", 0.3331, 0.4983, 0.0492], ["Si", 0.4976, 0.8321, 0.0511], ["Si", 0.4991, 0.3328, 0.0489], ["Si", 0.6665, 0.6651, 0.0504], ["Si", 0.8337, 0.9997, 0.0523], ["Si", 0.6652, 0.1674, 0.0511], ["Si", 0.8333, 0.5015, 0.0489], ["Si", 0.0021, 0.8345, 0.0488], ["Si", 0.001, 0.3351, 0.0506], ["C", 0.1667, 0.5, 0.0625], ["C", 0.3333, 0.8333, 0.0625], ["C", 0.1667, 1.0, 0.0625], ["C", 0.3333, 0.3333, 0.0625], ["C", 0.5, 0.6667, 0.0625], ["C", 0.5, 0.1667, 0.0625], ["C", 0.6667, 0.5, 0.0625], ["C", 0.8333, 0.8333, 0.0625], ["C", 0.6667, 1.0, 0.0625], ["C", 0.8333, 0.3333, 0.0625], ["C", 0.0, 0.6667, 0.0625], ["C", 0.0, 0.1667, 0.0625], ["Si", 0.1667, 0.5, 0.1001], ["Si", 0.3333, 0.8333, 0.1001], ["Si", 0.1667, 1.0, 0.1001], ["Si", 0.3333, 0.3333, 0.1001], ["Si", 0.5, 0.6667, 0.1001], ["Si", 0.5, 0.1667, 0.1001], ["Si", 0.6667, 0.5, 0.1001], ["Si", 0.8333, 0.8333, 0.1001], ["Si", 0.6667, 1.0, 0.1001], ["Si", 0.8333, 0.3333, 0.1001], ["Si", 0.0, 0.6667, 0.1001], ["Si", 0.0, 0.1667, 0.1001], ["C", 0.1667, 0.6667, 0.1127], ["C", 0.3333, 0.0, 0.1127], ["C", 0.1667, 0.1667, 0.1127], ["C", 0.3333, 0.5, 0.1127], ["C", 0.5, 0.8333, 0.1127], ["C", 0.5, 0.3333, 0.1127], ["C", 0.6667, 0.6667, 0.1127], ["C", 0.8333, 0.0, 0.1127], ["C", 0.6667, 0.1667, 0.1127], ["C", 0.8333, 0.5, 0.1127], ["C", 0.0, 0.8333, 0.1127], ["C", 0.0, 0.3333, 0.1127], ["Si", 0.1667, 0.6667, 0.1502], ["Si", 0.3333, 0.0, 0.1502], ["Si", 0.1667, 0.1667, 0.1502], ["Si", 0.3333, 0.5, 0.1502], ["Si", 0.5, 0.8333, 0.1502], ["Si", 0.5, 0.3333, 0.1502], ["Si", 0.6667, 0.6667, 0.1502], ["Si", 0.8333, 0.0, 0.1502], ["Si", 0.6667, 0.1667, 0.1502], ["Si", 0.8333, 0.5, 0.1502], ["Si", 0.0, 0.8333, 0.1502], ["Si", 0.0, 0.3333, 0.1502], ["C", 1.0, 0.5, 0.1626], ["C", 0.1667, 0.8333, 0.1626], ["C", 0.0, 0.0, 0.1626], ["C", 0.1667, 0.3333, 0.1626], ["C", 0.3333, 0.6667, 0.1626], ["C", 0.3333, 0.1667, 0.1626], ["C", 0.5, 0.5, 0.1626], ["C", 0.6667, 0.8333, 0.1626], ["C", 0.5, 1.0, 0.1626], ["C", 0.6667, 0.3333, 0.1626], ["C", 0.8333, 0.6667, 0.1626], ["C", 0.8333, 0.1667, 0.1626], ["Si", 1.0, 0.5, 0.2003], ["Si", 0.1667, 0.8333, 0.2003], ["Si", 0.0, 0.0, 0.2003], ["Si", 0.1667, 0.3333, 0.2003], ["Si", 0.3333, 0.6667, 0.2003], ["Si", 0.3333, 0.1667, 0.2003], ["Si", 0.5, 0.5, 0.2003], ["Si", 0.6667, 0.8333, 0.2003], ["Si", 0.5, 1.0, 0.2003], ["Si", 0.6667, 0.3333, 0.2003], ["Si", 0.8333, 0.6667, 0.2003], ["Si", 0.8333, 0.1667, 0.2003], ["C", 0.1667, 0.6667, 0.2128], ["C", 0.3333, 0.0, 0.2128], ["C", 0.1667, 0.1667, 0.2128], ["C", 0.3333, 0.5, 0.2128], ["C", 0.5, 0.8333, 0.2128], ["C", 0.5, 0.3333, 0.2128], ["C", 0.6667, 0.6667, 0.2128], ["C", 0.8333, 0.0, 0.2128], ["C", 0.6667, 0.1667, 0.2128], ["C", 0.8333, 0.5, 0.2128], ["C", 0.0, 0.8333, 0.2128], ["C", 0.0, 0.3333, 0.2128], ["H", 0.1667, 0.6667, 0.2341], ["H", 0.3333, 0.0, 0.2341], ["H", 0.1667, 0.1667, 0.2341], ["H", 0.3333, 0.5, 0.2341], ["H", 0.5, 0.8333, 0.2341], ["H", 0.5, 0.3333, 0.2341], ["H", 0.6667, 0.6667, 0.2341], ["H", 0.8333, 0.0, 0.2341], ["H", 0.6667, 0.1667, 0.2341], ["H", 0.8333, 0.5, 0.2341], ["H", 0.0, 0.8333, 0.2341], ["H", 0.0, 0.3333, 0.2341], ["Ba", 0.5022, 0.6237, 0.6843], ["O", 0.8544, 0.6567, 0.5783], ["O", 0.1741, 0.9057, 0.8315], ["O", 0.7345, 0.1045, 0.7656], ["O", 0.3133, 0.6591, 0.5787], ["Ba", 0.7517, 0.4274, 0.8081], ["Ba", 0.0396, 0.4857, 0.6794], ["O", 0.8373, 0.6939, 0.9656], ["O", 0.7868, 0.5187, 0.7], ["O", 0.9829, 0.4877, 0.9659], ["Ba", 0.189, 0.6463, 0.9327], ["Ba", 0.9995, 0.7012, 0.8743], ["O", 0.9485, 0.662, 0.7785], ["O", 0.6641, 0.7557, 0.7824], ["O", 0.4931, 0.315, 0.9016], ["O", 0.5096, 0.5035, 0.5806], ["O", 0.8046, 0.6121, 0.841], ["Ba", 0.1996, 0.2128, 0.6728], ["O", 0.9788, 0.9848, 0.5783], ["O", 0.7548, 0.8435, 0.7083], ["O", 0.1276, 0.3139, 0.7179], ["O", 0.5855, 0.296, 0.7566], ["Ba", 0.6215, 0.7801, 0.9436], ["Ba", 0.3184, 0.4858, 0.6133], ["Ba", 0.3328, 0.3808, 0.9314], ["O", 0.6872, 0.3357, 0.5777], ["Ba", 0.6283, 0.9368, 0.8098], ["O", 0.0778, 0.0968, 0.7821], ["O", 0.4523, 0.3369, 0.8272], ["Ga", 0.6787, 0.1674, 0.5905], ["Ba", 0.5698, 0.5321, 0.8671], ["O", 0.123, 0.9126, 0.7119], ["Ba", 0.7259, 0.7344, 0.6083], ["O", 0.4165, 0.7086, 0.8296], ["Ba", 0.4288, 0.53, 0.7966], ["O", 0.1462, 0.3336, 0.9666], ["O", 0.2196, 0.5383, 0.7667], ["O", 0.0437, 0.1067, 0.8917], ["Ba", 0.2784, 0.1117, 0.8688], ["Ba", 0.0515, 0.9265, 0.9355], ["Ba", 0.4547, 0.0879, 0.9346], ["O", 0.0993, 0.3465, 0.6475], ["O", 0.4508, 0.5258, 0.734], ["Ba", 0.3313, 0.902, 0.6824], ["O", 0.563, 0.9946, 0.9686], ["Ba", 0.322, 0.1227, 0.7943], ["O", 0.9039, 0.9435, 0.6453], ["Ba", 0.1703, 0.6737, 0.8135], ["O", 0.7801, 0.9639, 0.8527], ["O", 0.1709, 0.8154, 0.5776], ["O", 0.5106, 0.0252, 0.5759], ["O", 0.5595, 0.071, 0.7148], ["Ba", 0.5626, 0.8277, 0.7416], ["Ba", 0.553, 0.3053, 0.7032], ["Ba", 0.7529, 0.4917, 0.9321], ["O", 0.1824, 0.8365, 0.9652], ["Ga", 0.2604, 0.4917, 0.7329], ["O", 0.7336, 0.0092, 0.9084], ["O", 0.5214, 0.5101, 0.9662], ["Ba", 0.7336, 0.5989, 0.7463], ["Ba", 0.9182, 0.8498, 0.8119], ["O", 0.3239, 0.1599, 0.5804], ["Ga", 0.5807, 0.121, 0.752], ["O", 0.3166, 0.1634, 0.9652], ["O", 0.6642, 0.3034, 0.9668], ["Ba", 0.5046, 0.2853, 0.619], ["O", 0.2697, 0.6412, 0.71], ["Ba", 0.9241, 0.7695, 0.6783], ["Ba", 0.888, 0.2219, 0.9447], ["O", 0.1454, 0.3363, 0.5784], ["Ba", 0.1697, 0.7641, 0.7473], ["O", 0.685, 0.1516, 0.6259], ["Ba", 0.9946, 0.2861, 0.7808], ["O", 0.093, 0.6892, 0.6419], ["O", 0.4424, 0.4163, 0.6543], ["Ba", 0.013, 0.5586, 0.5982], ["Ba", 0.407, 0.8606, 0.6138], ["O", 0.4395, 0.64, 0.9058], ["O", 0.9519, 0.0183, 0.9688], ["Ba", 0.9982, 0.04, 0.7349], ["Ba", 0.7363, 0.023, 0.6713], ["O", 0.8325, 0.7816, 0.8994], ["O", 0.3255, 0.077, 0.6495], ["Ga", 0.847, 0.9561, 0.887], ["O", 0.8397, 0.1913, 0.5741], ["O", 0.3638, 0.6737, 0.9675], ["O", 0.6536, 0.8537, 0.5785], ["Ba", 0.1294, 0.9486, 0.613], ["Ba", 0.9373, 0.2746, 0.8689], ["O", 0.9528, 0.4591, 0.9025], ["O", 0.4202, 0.9616, 0.7695], ["O", 0.9662, 0.3972, 0.8241], ["O", 0.2675, 0.8971, 0.8987], ["Ba", 0.4801, 0.8403, 0.8773], ["Ba", 0.9534, 0.1507, 0.6124], ["O", 0.508, 0.8182, 0.6562]]}, "definitions": "The barrier for holes is the channel's valence edge less the insulator's, and that for electrons is the insulator's conduction edge less the channel's. By our own rule, the glass's valence edge passes over one filled level for every 20 anions, which in oxides usually puts it 0.2 to 0.7 eV under the highest, and with nitrogen can put it further. Its conduction edge passes over up to as many empty levels that are spread over fewer than ten atoms.", "run_times": ["r²SCAN and HSE06 on the channel's crystal (8 atoms): 8 s on 16 vCPUs (Intel Xeon).", "melt, quench and vibrations of the glass with PET-MAD, 6 runs (92 atoms): 1,578 to 1,621 s each on 4 vCPUs (AMD EPYC).", "r²SCAN relaxation of the glass in the DFT code, 6 runs (92 atoms): 370 to 1,629 s each on 16 vCPUs (Intel Xeon).", "levels of the glass in the DFT code, once with HSE06 and twice with dielectric-dependent PBE0, 6 runs (92 atoms): 443 to 630 s each on 16 vCPUs (Intel Xeon).", "melt and quench of the insulator on the channel with PET-MAD, 10 runs (264 atoms): 776 to 1,797 s each on 16 vCPUs (AMD EPYC, Intel Xeon).", "r²SCAN relaxation of the stack in the DFT code, 10 runs (360 atoms): 329 to 662 s each on 16 vCPUs (Intel Xeon)."]}